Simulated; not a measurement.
{"material": "amorphous SiO₂/largely crystalline HfO₂ with an oxide layer of 75% Ge and 25% Th", "family": "dipole layers between amorphous silica and largely crystalline hafnia", "design": {"dopant": "Ge", "codopant": "Th", "share": 25}, "added_cations_1e14_per_cm2": {"Ge": 5.44, "Th": 1.81}, "method": "Learned potentials made this structure. NEP89 quenched the two films, and PET-MAD relaxed them, and then, with every mass set to 25 u, melted the middle of the stack at 5000 K, held it at 3200 K for 4.5 ps, cooled it to 1400 K in 9 ps and then to 100 K, and relaxed it. r²SCAN at 500 eV (PAW, Γ point, dipole correction) then relaxed it for up to 12 steps, towards 0.12 eV/Å. Atoms tagged 0 stayed where the potentials put them, and those tagged 2 moved as one body. The undoped stacks' and crystalline oxides' values were calculated beforehand in the DFT code, with the same PAW files. A threshold shift is the vacuum step of a blank, which is the same stack with a layer of HfO₂, less this stack's.", "check_against_measurements": "This method missed its check: for six elements, differences between mean shifts were 0.32 V off, where 0.25 was allowed and predicting no change gives 0.44. That supports a large change's direction, and not its size. The other quantities are unchecked. No measured shift was compared for Ge. No measured shift was compared for Th.", "limits": "There is no silicon channel, gate metal or fixed charge, and the layer was put at the interface by hand. The potentials have no explicit long-range electrostatics. PET-MAD's energies favour large dipoles more than r²SCAN's do, so it probably exaggerates differences between layers. The slab's free faces can set its gap. The melt's height is fixed by an assumed volume for each oxide, which the added thickness mostly repeats.", "note": "This is one small glass. Its step scatters from glass to glass by 0.6 to 1.2 V, depending on the layer, so only the mean of many is a prediction. A state's shares are as the DFT code divides it among the atoms, and another division would give other shares.", "zero_of_the_shifts": "The blank only adds HfO₂ to HfO₂, which should shift nothing, yet its vacuum step lies 0.26 ± 0.05 V from that of the stack with no layer, for an unknown cause. So the zero of these shifts is unsure by about that much, and those from the blank were mostly more negative than the measured ones. This layer's mean shift is negative from the blank and positive from the stack with no layer, so the calculation doesn't show which way it moves a threshold.", "threshold_shift_of_all_cells_V": {"mean": -0.106, "standard_error": 0.07, "cells": 124, "mean_from_the_stack_with_no_layer": 0.166}, "r2SCAN": {"vacuum_step_hafnia_less_silica_eV": -1.458, "slab_gap_eV": 3.977, "highest_filled_state_shares": {"Si": 0.0, "O": 0.94, "Hf": 0.05, "Ge": 0.0, "Th": 0.0}, "lowest_empty_state_shares": {"Si": 0.05, "O": 0.58, "Hf": 0.14, "Ge": 0.19, "Th": 0.04}, "threshold_shift_V": -0.624, "largest_force_left_eV_per_angstrom": 1.895, "dopants": {"Ge": {"effective_coordination_number": 4.17, "oxygen_bond_angstrom": 1.782, "share_of_its_oxygens_on_Si": 0.39, "share_of_its_oxygens_on_Hf": 0.43}, "Th": {"effective_coordination_number": 6.93, "oxygen_bond_angstrom": 2.409, "share_of_its_oxygens_on_Si": 0.44, "share_of_its_oxygens_on_Hf": 0.56}}, "Si_O_Si_bridges": 39, "oxygens_on_one_Si": 17, "O_O_bonds": 0}, "structure_from_the_learned_potentials": {"cell_angstrom": [10.5, 10.5, 29.0], "elements": "Si Si Si O O Si O Si O O O O O Si O Si O Si O O O Si O O Si O O O O O Si Si Si O Si Si O Si O O O O Si O Si O O O O O Si Si O O O Si Si O O O Si O O Si O O O O O O O O Hf O O O Hf O O O O O O O O O O O Hf Hf O O O O Hf O Hf Hf Hf Hf Hf O O O O Hf O Hf O Hf Hf O O O O Hf O O Hf O Hf Hf Hf O O Hf Hf O Hf Hf O O O O Hf O O O O O O O O O Ge O Ge O Ge Ge O O Ge Th O O O O O O Th O Ge O O O O O", "tags": "100000100111101010100010000011111100110000011010001111111110111101101000122212212212222111111221112121211212122211211122211221112212212111221221111111111111111111111111", "positions_angstrom": [[8.657, 7.825, 14.119], [4.351, 6.326, 8.764], [2.448, 8.462, 7.915], [2.838, 4.144, 6.075], [7.627, 9.33, 5.217], [5.653, 1.527, 7.664], [5.086, 0.864, 8.985], [7.677, 0.293, 5.911], [6.146, 0.677, 6.345], [4.192, 7.21, 13.023], [8.446, 3.109, 15.049], [3.999, 6.323, 10.364], [2.262, 2.487, 12.143], [7.079, 5.138, 6.017], [7.53, 9.834, 10.888], [1.261, 4.443, 6.325], [1.976, 4.208, 10.269], [0.442, 7.311, 6.266], [4.93, 9.208, 10.375], [1.574, 8.473, 6.531], [0.241, 3.421, 5.523], [9.214, 2.897, 5.84], [8.122, 5.01, 16.827], [8.537, 1.519, 5.181], [8.112, 7.9, 5.847], [5.745, 7.101, 8.605], [7.882, 7.853, 7.468], [10.353, 6.924, 7.716], [9.933, 3.68, 10.134], [0.358, 0.147, 14.19], [0.07, 7.537, 9.199], [9.071, 10.0, 10.408], [7.507, 3.608, 16.295], [0.276, 6.152, 10.016], [7.291, 6.694, 8.457], [4.309, 4.074, 6.753], [6.349, 7.539, 11.555], [6.594, 9.953, 14.109], [3.362, 9.729, 8.263], [4.557, 2.524, 7.066], [8.149, 4.062, 5.456], [8.451, 0.153, 7.329], [8.473, 1.536, 8.198], [9.447, 8.601, 9.648], [4.095, 10.285, 9.573], [7.405, 5.312, 7.609], [1.455, 8.384, 9.198], [3.285, 7.091, 7.829], [7.002, 2.208, 8.267], [9.685, 7.836, 5.413], [6.176, 9.102, 11.411], [1.945, 4.091, 11.886], [7.891, 6.297, 9.935], [3.16, 4.96, 12.452], [10.238, 10.103, 11.55], [9.58, 3.688, 11.743], [3.536, 1.734, 11.598], [9.095, 0.915, 9.588], [6.749, 1.027, 14.347], [4.376, 4.826, 8.188], [4.321, 6.002, 11.931], [2.176, 6.434, 17.935], [5.011, 2.167, 11.706], [0.607, 4.627, 9.495], [0.984, 4.418, 7.944], [3.094, 0.543, 10.638], [2.135, 8.979, 13.093], [9.368, 2.627, 7.438], [5.648, 9.803, 12.775], [7.318, 6.586, 5.283], [1.026, 5.926, 5.687], [5.529, 4.662, 5.828], [9.073, 1.248, 18.239], [3.901, 6.524, 21.997], [6.388, 1.278, 23.756], [3.901, 10.024, 21.998], [6.549, 3.118, 19.595], [6.43, 6.525, 21.799], [1.183, 6.52, 21.82], [5.14, 4.853, 20.114], [6.387, 4.776, 23.753], [3.588, 1.27, 23.817], [5.182, 1.105, 20.142], [8.828, 8.272, 23.819], [1.142, 4.771, 23.776], [6.388, 8.281, 23.749], [9.157, 3.017, 22.005], [9.423, 2.319, 12.58], [6.702, 9.902, 19.67], [5.181, 8.365, 16.939], [7.983, 8.22, 19.731], [7.985, 6.576, 13.333], [7.955, 10.101, 17.906], [6.43, 10.031, 21.795], [2.44, 6.521, 23.4], [8.017, 9.273, 13.689], [1.044, 6.376, 19.682], [8.851, 8.275, 17.675], [10.275, 1.269, 22.299], [10.107, 2.063, 14.511], [7.681, 10.022, 23.384], [2.381, 4.616, 19.644], [1.184, 10.022, 21.819], [10.174, 3.297, 18.223], [2.631, 9.87, 18.321], [2.439, 3.02, 23.399], [7.545, 2.584, 17.576], [10.272, 4.769, 22.302], [5.392, 8.303, 20.176], [7.68, 6.522, 23.386], [2.439, 10.022, 23.4], [9.157, 10.02, 22.003], [0.568, 8.271, 20.145], [10.406, 1.29, 20.066], [6.432, 3.02, 21.797], [1.05, 3.095, 19.775], [9.871, 6.462, 18.421], [7.7, 1.353, 19.787], [7.68, 3.018, 23.386], [3.588, 8.271, 23.816], [5.019, 4.774, 22.28], [3.884, 4.849, 18.329], [1.232, 10.154, 19.716], [1.185, 3.016, 21.817], [3.903, 3.023, 22.001], [6.507, 6.619, 19.544], [4.019, 1.083, 18.471], [5.296, 10.013, 18.036], [5.018, 8.275, 22.278], [5.02, 1.274, 22.279], [2.39, 1.57, 19.561], [1.144, 8.273, 23.777], [8.826, 4.768, 23.817], [6.929, 7.604, 17.64], [10.273, 8.272, 22.302], [10.46, 4.793, 20.277], [4.86, 6.544, 18.027], [3.101, 4.204, 16.609], [1.144, 1.273, 23.776], [8.83, 1.268, 23.818], [10.43, 10.006, 18.202], [9.158, 6.521, 22.007], [3.587, 4.773, 23.814], [7.547, 4.815, 19.428], [0.418, 9.39, 12.977], [10.179, 7.915, 13.495], [2.984, 7.802, 14.118], [0.444, 4.395, 12.417], [9.661, 4.894, 17.585], [1.354, 6.521, 16.351], [1.378, 2.755, 14.858], [2.134, 6.422, 14.787], [3.006, 2.858, 15.523], [1.404, 10.175, 16.323], [8.144, 4.43, 11.95], [5.748, 5.187, 12.108], [4.128, 2.67, 14.228], [3.411, 8.591, 15.662], [3.072, 1.389, 16.584], [6.017, 9.087, 15.337], [6.241, 3.021, 13.557], [6.088, 3.87, 15.615], [7.357, 6.079, 11.703], [8.676, 7.787, 15.726], [10.017, 1.201, 16.369], [0.611, 8.114, 16.524], [4.87, 2.985, 18.334], [0.297, 5.139, 16.264]]}, "structure_after_r2SCAN": {"cell_angstrom": [10.5, 10.5, 29.0], "elements": "Si Si Si O O Si O Si O O O O O Si O Si O Si O O O Si O O Si O O O O O Si Si Si O Si Si O Si O O O O Si O Si O O O O O Si Si O O O Si Si O O O Si O O Si O O O O O O O O Hf O O O Hf O O O O O O O O O O O Hf Hf O O O O Hf O Hf Hf Hf Hf Hf O O O O Hf O Hf O Hf Hf O O O O Hf O O Hf O Hf Hf Hf O O Hf Hf O Hf Hf O O O O Hf O O O O O O O O O Ge O Ge O Ge Ge O O Ge Th O O O O O O Th O Ge O O O O O", "tags": "100000100111101010100010000011111100110000011010001111111110111101101000122212212212222111111221112121211212122211211122211221112212212111221221111111111111111111111111", "positions_angstrom": [[8.769, 7.787, 13.918], [4.351, 6.326, 8.764], [2.448, 8.462, 7.915], [2.838, 4.144, 6.075], [7.627, 9.33, 5.217], [5.653, 1.527, 7.664], [5.069, 0.865, 8.96], [7.677, 0.293, 5.911], [6.146, 0.677, 6.345], [4.019, 7.329, 12.776], [8.625, 3.321, 14.745], [3.955, 6.303, 10.339], [2.377, 2.435, 11.96], [7.079, 5.138, 6.017], [7.594, 9.945, 10.767], [1.261, 4.443, 6.325], [1.917, 4.283, 10.285], [0.442, 7.311, 6.266], [5.074, 9.14, 10.227], [1.574, 8.473, 6.531], [0.241, 3.421, 5.523], [9.214, 2.897, 5.84], [8.02, 5.201, 16.453], [8.537, 1.519, 5.181], [8.112, 7.9, 5.847], [5.745, 7.101, 8.605], [7.882, 7.853, 7.468], [10.353, 6.924, 7.716], [9.912, 3.685, 10.045], [-0.014, 0.258, 14.073], [0.066, 7.548, 9.194], [9.146, 10.055, 10.338], [7.56, 3.741, 15.919], [0.213, 6.167, 10.026], [7.291, 6.694, 8.457], [4.309, 4.074, 6.753], [6.468, 7.674, 11.685], [6.778, 9.984, 13.931], [3.362, 9.729, 8.263], [4.557, 2.524, 7.066], [8.149, 4.062, 5.456], [8.451, 0.153, 7.329], [8.473, 1.536, 8.198], [9.455, 8.634, 9.599], [4.139, 10.262, 9.594], [7.405, 5.312, 7.609], [1.465, 8.364, 9.205], [3.285, 7.091, 7.829], [7.002, 2.208, 8.267], [9.685, 7.836, 5.413], [6.266, 9.19, 11.319], [1.962, 3.99, 11.862], [7.879, 6.356, 9.935], [3.126, 4.921, 12.468], [10.393, 10.168, 11.394], [9.503, 3.616, 11.61], [3.829, 1.742, 11.767], [9.195, 0.975, 9.542], [7.136, 0.996, 14.286], [4.376, 4.826, 8.188], [4.26, 5.976, 11.894], [2.289, 6.518, 17.543], [5.254, 2.264, 11.377], [0.586, 4.667, 9.472], [0.984, 4.418, 7.944], [3.366, 0.45, 10.891], [2.089, 9.42, 13.621], [9.368, 2.627, 7.438], [5.75, 10.036, 12.621], [7.318, 6.586, 5.283], [1.026, 5.926, 5.687], [5.529, 4.662, 5.828], [9.267, 1.47, 17.911], [4.125, 6.734, 21.648], [6.612, 1.487, 23.407], [4.125, 10.233, 21.65], [6.743, 3.286, 19.227], [6.654, 6.734, 21.45], [1.407, 6.73, 21.471], [5.42, 5.036, 19.731], [6.611, 4.985, 23.404], [3.813, 1.48, 23.468], [5.392, 1.357, 19.81], [9.052, 8.481, 23.47], [1.367, 4.98, 23.427], [6.612, 8.49, 23.4], [9.381, 3.227, 21.656], [9.123, 2.255, 12.381], [6.929, 10.105, 19.329], [5.316, 8.494, 16.746], [8.213, 8.49, 19.438], [8.137, 6.472, 13.231], [8.126, 10.323, 17.555], [6.654, 10.24, 21.446], [2.664, 6.731, 23.051], [8.086, 9.179, 13.382], [1.236, 6.575, 19.317], [9.054, 8.519, 17.414], [10.499, 1.478, 21.95], [10.26, 2.301, 14.254], [7.905, 10.232, 23.035], [2.586, 4.732, 19.222], [1.408, 10.232, 21.47], [10.123, 3.491, 18.068], [2.815, 10.044, 17.968], [2.663, 3.229, 23.05], [7.661, 2.75, 17.231], [10.496, 4.978, 21.953], [5.586, 8.478, 19.82], [7.905, 6.731, 23.037], [2.664, 10.231, 23.051], [9.381, 10.229, 21.654], [0.768, 8.47, 19.778], [10.608, 1.473, 19.758], [6.656, 3.23, 21.448], [1.194, 3.283, 19.429], [9.95, 6.684, 18.188], [7.903, 1.566, 19.476], [7.904, 3.228, 23.036], [3.812, 8.481, 23.467], [5.243, 4.983, 21.931], [4.037, 4.948, 17.862], [1.419, 10.351, 19.351], [1.409, 3.225, 21.468], [4.127, 3.232, 21.652], [6.667, 6.782, 19.223], [4.22, 1.241, 18.144], [5.502, 10.197, 17.762], [5.242, 8.485, 21.929], [5.244, 1.483, 21.93], [2.544, 1.78, 19.126], [1.368, 8.482, 23.428], [9.051, 4.978, 23.468], [7.106, 7.784, 17.416], [10.497, 8.481, 21.953], [10.686, 5.016, 19.941], [5.028, 6.649, 17.718], [3.464, 4.227, 16.057], [1.368, 1.482, 23.428], [9.054, 1.477, 23.469], [10.614, 10.254, 17.838], [9.382, 6.73, 21.658], [3.811, 4.982, 23.466], [7.877, 4.987, 19.001], [0.367, 9.508, 12.918], [10.272, 7.914, 13.213], [2.993, 7.87, 14.059], [0.408, 4.05, 12.482], [9.428, 5.08, 17.518], [1.223, 6.628, 16.109], [1.711, 2.575, 14.532], [2.021, 6.509, 14.552], [3.377, 2.795, 15.06], [1.601, 10.373, 15.936], [8.124, 4.452, 11.784], [5.736, 5.272, 12.061], [4.298, 2.22, 13.615], [3.569, 8.556, 15.568], [3.46, 1.41, 16.198], [6.15, 9.106, 15.107], [6.641, 2.83, 13.138], [6.143, 3.718, 15.147], [7.334, 6.14, 11.662], [8.828, 7.865, 15.506], [10.326, 1.593, 16.138], [0.695, 8.315, 16.298], [5.057, 3.153, 17.987], [0.18, 5.239, 16.182]]}, "run_times": ["melt and quench of 2 cells with the learned potential PET-MAD, 64 runs (168 atoms): 2,076 to 5,942 s each on 4 vCPUs (AMD EPYC, Intel Xeon).", "r²SCAN relaxation, 127 runs (168 atoms): 163 to 1,431 s each on 16 vCPUs (AMD EPYC, Intel Xeon).", "HSE06 single point, 4 runs (168 atoms): 518 to 877 s each on 16 vCPUs (AMD EPYC, Intel Xeon)."]}